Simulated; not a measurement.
{"material": "amorphous SiO₂/largely crystalline HfO₂ with an oxide layer of 75% V and 25% La", "family": "dipole layers between amorphous silica and largely crystalline hafnia", "design": {"dopant": "La", "codopant": "V", "share": 75}, "added_cations_1e14_per_cm2": {"La": 1.81, "V": 5.44}, "method": "Learned potentials made this structure. NEP89 quenched the two films, and PET-MAD relaxed them, and then, with every mass set to 25 u, melted the middle of the stack at 5000 K, held it at 3200 K for 4.5 ps, cooled it to 1400 K in 9 ps and then to 100 K, and relaxed it. r²SCAN at 500 eV (PAW, Γ point, dipole correction) then relaxed it for up to 12 steps, towards 0.12 eV/Å. Atoms tagged 0 stayed where the potentials put them, and those tagged 2 moved as one body. The undoped stacks' and crystalline oxides' values were calculated beforehand in the DFT code, with the same PAW files. A threshold shift is the vacuum step of a blank, which is the same stack with a layer of HfO₂, less this stack's.", "check_against_measurements": "This method missed its check: for six elements, differences between mean shifts were 0.32 V off, where 0.25 was allowed and predicting no change gives 0.44. That supports a large change's direction, and not its size. The other quantities are unchecked. No measured shift was compared for V.", "limits": "There is no silicon channel, gate metal or fixed charge, and the layer was put at the interface by hand. The potentials have no explicit long-range electrostatics. PET-MAD's energies favour large dipoles more than r²SCAN's do, so it probably exaggerates differences between layers. The slab's free faces can set its gap. The melt's height is fixed by an assumed volume for each oxide, which the added thickness mostly repeats.", "note": "This is one small glass. Its step scatters from glass to glass by 0.6 to 1.2 V, depending on the layer, so only the mean of many is a prediction. A state's shares are as the DFT code divides it among the atoms, and another division would give other shares.", "zero_of_the_shifts": "The blank only adds HfO₂ to HfO₂, which should shift nothing, yet its vacuum step lies 0.26 ± 0.05 V from that of the stack with no layer, for an unknown cause. So the zero of these shifts is unsure by about that much, and those from the blank were mostly more negative than the measured ones.", "threshold_shift_of_all_cells_V": {"mean": -0.343, "standard_error": 0.073, "cells": 127, "mean_from_the_stack_with_no_layer": -0.077}, "r2SCAN": {"vacuum_step_hafnia_less_silica_eV": -1.48, "slab_gap_eV": 2.21, "highest_filled_state_shares": {"O": 0.95, "Si": 0.03, "Hf": 0.01, "V": 0.01, "La": 0.0}, "lowest_empty_state_shares": {"O": 0.23, "Si": 0.01, "Hf": 0.01, "V": 0.75, "La": 0.0}, "threshold_shift_V": -0.195, "largest_force_left_eV_per_angstrom": 0.116, "dopants": {"La": {"effective_coordination_number": 4.8, "oxygen_bond_angstrom": 2.414, "share_of_its_oxygens_on_Si": 0.3, "share_of_its_oxygens_on_Hf": 0.4}, "V": {"effective_coordination_number": 4.03, "oxygen_bond_angstrom": 1.732, "share_of_its_oxygens_on_Si": 0.26, "share_of_its_oxygens_on_Hf": 0.48}}, "Si_O_Si_bridges": 44, "oxygens_on_one_Si": 8, "O_O_bonds": 0}, "structure_from_the_learned_potentials": {"cell_angstrom": [10.5, 10.5, 30.0], "elements": "O O O Si O O O Si Si Si O O O O Si O O O O O O O O O O Si Si O O O Si Si O Si O O Si O O O Si Si Si O Si O O Si O O O O O O O O Si O Si O O Si Si O Si O Si Si O Si O O O Hf O O Hf O O Hf O O O Hf O O Hf Hf Hf O O Hf Hf O O O Hf Hf O O O O O O O Hf O Hf Hf Hf O O O O O O O Hf O O Hf O O Hf O Hf O O O Hf Hf O Hf O O O O O O O O Hf Hf O O V O V V O V O O V O O V O O O O La O O O La O O O O", "tags": "10011101101011011000001010011010111000100000101001110010001011000011011122122111111212222111221121222212211112121222111122112111111121211222212111111111111111111111111111", "positions_angstrom": [[6.004, 9.617, 12.343], [8.244, 7.063, 5.161], [1.873, 1.411, 6.98], [2.339, 4.149, 11.726], [9.028, 5.916, 11.514], [2.623, 6.675, 10.168], [1.326, 9.439, 7.249], [7.612, 6.381, 10.909], [9.569, 2.599, 9.546], [7.905, 9.722, 8.456], [6.176, 1.492, 11.688], [9.821, 8.393, 6.439], [7.538, 7.96, 11.038], [0.052, 2.173, 10.709], [4.308, 3.884, 6.369], [10.334, 1.626, 13.4], [5.85, 3.358, 9.952], [9.495, 9.501, 8.786], [7.973, 9.884, 5.246], [5.726, 4.216, 5.646], [7.394, 2.097, 5.513], [3.8, 10.243, 7.474], [5.177, 1.146, 14.153], [7.485, 3.846, 7.562], [7.439, 5.878, 9.387], [7.238, 3.66, 5.95], [0.405, 1.994, 6.729], [2.022, 2.655, 12.312], [7.564, 3.574, 12.104], [1.698, 5.361, 7.716], [2.59, 10.084, 12.383], [2.68, 9.256, 8.097], [3.4, 3.974, 10.504], [3.313, 8.12, 10.566], [8.113, 2.031, 9.978], [7.784, 0.582, 7.575], [1.443, 4.853, 6.186], [3.001, 4.612, 5.675], [0.698, 5.259, 17.682], [8.394, 4.509, 5.171], [8.338, 4.94, 8.42], [3.43, 1.327, 7.37], [1.965, 6.646, 8.655], [0.536, 7.417, 8.712], [6.277, 8.959, 10.887], [4.382, 4.26, 7.973], [9.381, 4.198, 9.389], [0.031, 8.687, 7.842], [7.431, 8.528, 7.418], [2.625, 9.377, 9.719], [2.927, 8.531, 12.083], [3.844, 0.491, 11.978], [0.649, 3.451, 6.093], [0.347, 5.81, 5.382], [6.857, 9.893, 9.677], [4.195, 2.248, 6.282], [9.213, 5.822, 5.697], [9.158, 5.789, 7.324], [6.93, 2.618, 10.902], [9.852, 1.128, 5.849], [0.943, 4.74, 11.047], [0.722, 1.691, 12.082], [8.248, 0.815, 6.022], [3.086, 7.684, 8.036], [8.273, 8.459, 6.002], [10.147, 2.132, 8.125], [0.0, 5.613, 12.027], [4.344, 3.364, 9.346], [3.798, 1.894, 8.842], [5.318, 0.582, 12.676], [0.827, 6.88, 12.6], [4.931, 8.172, 10.396], [9.106, 0.964, 22.563], [5.182, 9.8, 23.264], [6.276, 5.644, 19.746], [3.908, 2.658, 24.462], [5.381, 6.121, 22.951], [8.195, 1.897, 20.095], [9.452, 7.831, 22.158], [2.273, 4.117, 20.838], [6.675, 3.089, 18.446], [5.287, 0.406, 19.173], [1.913, 4.994, 15.663], [2.802, 7.683, 24.208], [6.126, 9.267, 21.394], [1.014, 4.334, 22.769], [5.275, 2.588, 22.921], [7.736, 0.921, 24.1], [0.344, 6.33, 22.751], [8.559, 6.274, 17.042], [5.331, 8.065, 18.884], [6.72, 0.552, 20.492], [2.562, 4.336, 24.071], [3.363, 9.638, 24.657], [8.74, 3.799, 22.177], [7.076, 6.775, 21.92], [10.443, 2.532, 23.028], [1.286, 1.216, 19.573], [5.981, 8.069, 23.753], [6.83, 5.908, 24.449], [3.768, 4.241, 22.426], [6.296, 4.306, 22.544], [3.302, 7.303, 17.674], [8.696, 9.442, 24.062], [1.107, 8.278, 23.299], [9.97, 5.931, 19.111], [9.364, 9.408, 16.816], [4.114, 9.636, 18.093], [7.29, 3.906, 20.46], [7.957, 7.542, 23.623], [8.724, 7.422, 19.511], [9.104, 2.591, 24.581], [5.715, 2.561, 20.771], [1.431, 2.666, 24.634], [1.532, 6.092, 24.512], [1.086, 0.675, 23.093], [2.492, 10.232, 18.993], [6.849, 7.798, 20.158], [7.054, 8.334, 15.895], [0.438, 7.701, 18.347], [10.193, 9.771, 22.5], [3.835, 7.711, 22.55], [0.182, 10.028, 20.546], [4.695, 2.459, 18.674], [6.119, 10.478, 24.839], [4.637, 5.946, 18.404], [1.746, 9.168, 16.365], [0.785, 2.501, 21.064], [4.083, 1.318, 17.179], [1.555, 6.917, 16.824], [8.532, 2.308, 18.138], [2.922, 7.354, 14.87], [7.868, 4.234, 23.947], [3.366, 5.348, 19.836], [6.399, 0.859, 22.535], [0.652, 5.708, 20.743], [7.607, 5.647, 14.438], [6.629, 2.673, 24.43], [9.26, 5.967, 23.959], [3.785, 0.861, 22.586], [3.987, 5.949, 24.47], [9.732, 9.26, 18.891], [2.661, 1.057, 24.232], [3.066, 2.492, 19.926], [4.409, 9.376, 16.066], [2.992, 8.973, 15.236], [1.235, 0.168, 11.78], [6.789, 4.769, 13.158], [7.901, 9.906, 16.089], [4.268, 4.088, 17.54], [0.887, 3.588, 16.756], [9.765, 3.046, 16.548], [5.444, 4.152, 13.8], [7.336, 6.574, 16.009], [0.019, 4.79, 13.502], [1.262, 2.865, 18.225], [1.276, 5.877, 14.108], [0.41, 6.972, 15.129], [1.688, 2.464, 15.689], [8.446, 10.438, 14.657], [10.134, 0.83, 18.365], [4.021, 2.791, 15.322], [6.371, 5.872, 11.871], [2.705, 5.039, 13.03], [7.844, 9.667, 19.521], [0.238, 0.6, 15.28], [5.934, 6.019, 16.694], [8.906, 4.225, 19.19], [7.563, 0.854, 17.025], [2.396, 10.174, 14.03]]}, "structure_after_r2SCAN": {"cell_angstrom": [10.5, 10.5, 30.0], "elements": "O O O Si O O O Si Si Si O O O O Si O O O O O O O O O O Si Si O O O Si Si O Si O O Si O O O Si Si Si O Si O O Si O O O O O O O O Si O Si O O Si Si O Si O Si Si O Si O O O Hf O O Hf O O Hf O O O Hf O O Hf Hf Hf O O Hf Hf O O O Hf Hf O O O O O O O Hf O Hf Hf Hf O O O O O O O Hf O O Hf O O Hf O Hf O O O Hf Hf O Hf O O O O O O O O Hf Hf O O V O V V O V O O V O O V O O O O La O O O La O O O O", "tags": "10011101101011011000001010011010111000100000101001110010001011000011011122122111111212222111221121222212211112121222111122112111111121211222212111111111111111111111111111", "positions_angstrom": [[6.01, 9.493, 12.322], [8.244, 7.063, 5.161], [1.873, 1.411, 6.98], [2.313, 4.078, 11.685], [9.0, 5.799, 11.548], [2.618, 6.657, 10.16], [1.326, 9.439, 7.249], [7.597, 6.286, 10.949], [9.553, 2.552, 9.553], [7.905, 9.722, 8.456], [6.112, 1.376, 11.63], [9.821, 8.393, 6.439], [7.543, 7.868, 11.053], [0.001, 2.05, 10.728], [4.308, 3.884, 6.369], [10.346, 1.475, 13.432], [5.85, 3.303, 9.94], [9.495, 9.501, 8.786], [7.973, 9.884, 5.246], [5.726, 4.216, 5.646], [7.394, 2.097, 5.513], [3.8, 10.243, 7.474], [5.459, 0.933, 14.235], [7.485, 3.846, 7.562], [7.423, 5.84, 9.404], [7.238, 3.66, 5.95], [0.405, 1.994, 6.729], [1.992, 2.584, 12.259], [7.554, 3.419, 12.069], [1.698, 5.361, 7.716], [2.615, 9.964, 12.51], [2.68, 9.256, 8.097], [3.404, 3.95, 10.493], [3.334, 8.089, 10.546], [8.096, 1.942, 9.937], [7.784, 0.582, 7.575], [1.443, 4.853, 6.186], [3.001, 4.612, 5.675], [0.748, 4.691, 17.744], [8.394, 4.509, 5.171], [8.338, 4.94, 8.42], [3.43, 1.327, 7.37], [1.965, 6.646, 8.655], [0.536, 7.417, 8.712], [6.294, 8.864, 10.861], [4.382, 4.26, 7.973], [9.347, 4.152, 9.402], [0.031, 8.687, 7.842], [7.431, 8.528, 7.418], [2.654, 9.37, 9.725], [2.995, 8.461, 12.08], [3.839, 0.455, 12.25], [0.649, 3.451, 6.093], [0.347, 5.81, 5.382], [6.874, 9.838, 9.69], [4.195, 2.248, 6.282], [9.213, 5.822, 5.697], [9.158, 5.789, 7.324], [6.9, 2.494, 10.858], [9.852, 1.128, 5.849], [0.931, 4.688, 11.011], [0.713, 1.588, 12.095], [8.248, 0.815, 6.022], [3.086, 7.684, 8.036], [8.273, 8.459, 6.002], [10.147, 2.132, 8.125], [-0.011, 5.528, 12.035], [4.348, 3.355, 9.337], [3.798, 1.894, 8.842], [5.399, 0.453, 12.725], [0.778, 6.782, 12.65], [4.948, 8.102, 10.346], [9.003, 0.338, 22.587], [5.08, 9.174, 23.288], [6.208, 5.031, 19.777], [3.806, 2.032, 24.486], [5.279, 5.495, 22.975], [8.105, 1.294, 20.136], [9.347, 7.21, 22.178], [2.193, 3.517, 20.859], [6.614, 2.469, 18.476], [5.229, -0.202, 19.148], [1.818, 4.676, 15.59], [2.699, 7.057, 24.232], [6.038, 8.651, 21.413], [0.911, 3.708, 22.793], [5.173, 1.962, 22.945], [7.633, 0.295, 24.124], [0.242, 5.704, 22.775], [8.682, 5.63, 17.089], [5.278, 7.465, 18.906], [6.625, -0.063, 20.51], [2.459, 3.711, 24.095], [3.26, 9.012, 24.681], [8.647, 3.178, 22.205], [6.97, 6.154, 21.945], [10.341, 1.906, 23.052], [1.258, 0.595, 19.625], [5.878, 7.443, 23.777], [6.728, 5.282, 24.473], [3.665, 3.615, 22.45], [6.194, 3.68, 22.568], [3.314, 6.699, 17.632], [8.593, 8.816, 24.086], [1.005, 7.652, 23.323], [9.903, 5.341, 19.105], [9.453, 8.918, 16.834], [4.035, 9.025, 18.065], [7.213, 3.285, 20.49], [7.854, 6.916, 23.647], [8.66, 6.82, 19.525], [9.002, 1.965, 24.605], [5.631, 1.935, 20.792], [1.328, 2.041, 24.658], [1.43, 5.466, 24.536], [0.983, 0.049, 23.117], [2.489, 9.633, 19.101], [6.786, 7.188, 20.185], [7.162, 7.746, 16.015], [0.388, 7.132, 18.408], [10.09, 9.145, 22.524], [3.733, 7.085, 22.574], [0.118, 9.405, 20.583], [4.625, 1.839, 18.694], [6.017, 9.852, 24.863], [4.605, 5.354, 18.435], [1.986, 8.711, 16.537], [0.733, 1.882, 21.103], [4.003, 0.753, 17.174], [1.516, 6.435, 16.877], [8.5, 1.719, 18.197], [2.97, 6.993, 14.742], [7.765, 3.608, 23.971], [3.31, 4.714, 19.829], [6.296, 0.234, 22.559], [0.571, 5.1, 20.762], [7.624, 5.22, 14.481], [6.527, 2.047, 24.454], [9.158, 5.341, 23.983], [3.683, 0.236, 22.61], [3.884, 5.323, 24.494], [9.666, 8.684, 18.931], [2.558, 0.431, 24.256], [3.007, 1.897, 19.959], [4.554, 8.825, 16.035], [3.082, 8.56, 15.251], [1.283, 0.065, 11.87], [6.734, 4.548, 13.136], [7.976, 9.348, 16.099], [4.253, 3.502, 17.536], [0.875, 3.068, 16.824], [9.782, 2.452, 16.595], [5.383, 3.886, 13.718], [7.413, 5.998, 16.112], [0.041, 4.634, 13.455], [1.267, 2.242, 18.231], [1.322, 5.676, 14.112], [0.489, 6.798, 15.186], [1.724, 2.079, 15.68], [8.498, 9.884, 14.649], [10.084, 0.278, 18.458], [4.089, 2.376, 15.372], [6.371, 5.759, 11.92], [2.7, 4.961, 12.983], [7.778, 9.065, 19.557], [0.216, 0.24, 15.198], [6.024, 5.414, 16.8], [8.849, 3.623, 19.227], [7.583, 0.263, 17.042], [2.393, 9.879, 14.151]]}, "run_times": ["melt and quench of 2 cells with the learned potential PET-MAD, 64 runs (170 atoms): 3,049 to 9,246 s each on 4 vCPUs (AMD EPYC).", "r²SCAN relaxation, 128 runs (170 atoms): 120 to 1,245 s each on 16 vCPUs (AMD EPYC, Intel Xeon).", "HSE06 single point, 4 runs (170 atoms): 857 to 1,393 s each on 16 vCPUs (AMD EPYC, Intel Xeon)."]}